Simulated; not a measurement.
{"formula": "Pr2NiGa12", "space_group": "P4/nbm", "property": "electric field gradients and quadrupole couplings", "method": {"name": "r²SCAN", "program": "our DFT code", "known_error": "In our tests on 74 crystals, 83 quadrupole couplings of various elements lay typically 10% from the measured ones, and within 25% four times in five, though small ones can be far off."}, "notes": ["The gradients are for atoms at rest. Vzz is the tensor's principal value of largest size. A coupling is the size of eQVzz/h, for the isotope's tabulated quadrupole moment Q (Stone, IAEA, INDC(NDS)-0833, 2021). A site's number counts its element's sites in the structure's order.", "The gradient at Ni is less sure than the known error says. In our repeats of gradients over 0.3 × 10²¹ V/m² that passed our other checks, our DFT code's and VASP's sizes differed by over a quarter at 17 of 48 sites of Ni and 12 of 44 of Ir, against 4% of all others.", "In our tests on five metals of lanthanides with 4f in the core, each relaxed in both codes, our DFT code's and VASP's gradients at atoms other than the lanthanide and Pt differed by up to a quarter, and small ones and their asymmetries by more.", "Any hyperfine field from the 4f moments of Pr is left out.", "The remaining notes are on the crystal's structure and ground state.", "Pr is calculated as trivalent, with its 4f electrons held in the core, so their moment and levels are left out. Its PAW file is pslibrary's, regenerated with an added f projector that was set by agreement with VASP."], "caution": "Some of these results are doubtful; see the notes after them.", "values": {"sites": {"Pr": {"Vzz_1e21_V_per_m2": null}, "Ni": {"Vzz_1e21_V_per_m2": -1.36, "asymmetry": 0.0, "isotope": "61Ni", "quadrupole_coupling_size_MHz": 5.33, "highest_NQR_line_MHz": 2.67}, "Ga1": {"Vzz_1e21_V_per_m2": -1.8, "asymmetry": 0.0, "Vzz_axis": "along c (towards a neighbouring Ga)", "isotope": "69Ga", "quadrupole_coupling_size_MHz": 7.46, "highest_NQR_line_MHz": 3.73}, "Ga2": {"Vzz_1e21_V_per_m2": -0.66, "asymmetry": 0.0, "Vzz_axis": "along c (towards a neighbouring Ga)", "isotope": "69Ga", "quadrupole_coupling_size_MHz": 2.72, "highest_NQR_line_MHz": 1.36}, "Ga3": {"Vzz_1e21_V_per_m2": 8.04, "asymmetry": 0.03, "Vzz_axis": "at right angles to c", "isotope": "69Ga", "quadrupole_coupling_size_MHz": 33.2, "highest_NQR_line_MHz": 16.6}, "Ga4": {"Vzz_1e21_V_per_m2": -8.97, "asymmetry": 0.61, "Vzz_axis": "towards a neighbouring Ga", "isotope": "69Ga", "quadrupole_coupling_size_MHz": 37.1, "highest_NQR_line_MHz": 19.7}}}, "structure": {"origin_choice": 2, "cell": {"a": 6.031, "c": 15.35}, "sites": [["Pr", "4h", 0.75, 0.25, 0.2433], ["Ni", "2c", 0.75, 0.25, 0], ["Ga", "4g", 0.25, 0.25, 0.1815], ["Ga", "4g", 0.25, 0.25, 0.3413], ["Ga", "8m", 0.0003, 0.9997, 0.0829], ["Ga", "8m", 0.0738, 0.9262, 0.5709]], "relaxed_in": "r²SCAN", "starting_structure": "a calculated one from the Materials Project"}, "ground_state": {"method": "r²SCAN", "program": "our DFT code", "energy_above_hull_meV_per_atom": 0, "magnetic_order_without_4f_moments": "none"}, "notes_on_the_results": {"notes": ["In 10²¹ V/m², Vzz comes out as −1.45 (asymmetry 0.16) at Pr. That isn't given as a value, since the 4f electrons are frozen as a round shell, which leaves out their own gradient.", "At Ga1, a coarser mesh of k-points changes the gradient by 10%.", "By Löwdin's projections, Ga1's p orbital along the axis of Vzz holds 0.78 electrons, and the two across it 0.76 each on average; Ga3's p orbital along the axis of Vzz holds 0.58 electrons, and the two across it 0.78 each on average; Ga4's p orbital along the axis of Vzz holds 0.76 electrons, and the two across it 0.58 each on average. These counts move charge from anions to cations, so they compare only between sites with like neighbours, and to about 0.03 electron. In our tests an imbalance of under 0.2 electron followed the gradient poorly.", "At Ni, a coarser mesh of k-points may change the gradient by up to a quarter, or by 0.04 × 10²¹ V/m² where it is small."]}, "run_times": {"this_property": ["Our DFT code, r²SCAN single point with electric field gradients, 2 runs (30 atoms): 26 s (100 k-points) and 47 s (196 k-points) on 16 vCPUs.", "Our DFT code, r²SCAN single point (30 atoms, 192 k-points): 45 s on 16 vCPUs (AMD EPYC).", "Together these used 31 vCPU-minutes."]}}